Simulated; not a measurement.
{"formula": "NaPrTe2", "space_group": "Fd-3m", "property": "point defect", "of": {"defect": "I on Te's site"}, "method": {"name": "HSE06 supercell at one k-point, with the atoms held where r²SCAN+rVV10 left them after a search in PBEsol, and corrected for its size", "program": "VASP 6.6.1, with our DFT code for the band gap and the permittivities, and pydefect 0.10.1 for the correction"}, "notes": ["Charges from +1 to −1 were calculated, in a supercell of 64 atoms whose images lie 12.9 Å apart. There, at one mean-value k-point, away from Γ, VASP relaxed ten defect structures with PBEsol, and then, with r²SCAN+rVV10, the best at each charge that the defect held. A relaxation stops, often at its first step in the second functional, once it is predicted to gain under 4 meV more in the first or 8 meV in the second, and that gain is counted. One that runs out of steps may have up to 50 meV left. The size correction (after Kumagai and Oba) uses a static permittivity of 15.7.", "Only the nearest neighbours are listed, so longer bonds may be left out.", "A shallow level's depth isn't the hybrid's own, since the model takes its mass and permittivity from the study in r²SCAN.", "The remaining notes are on the crystal's structure and ground state.", "Pr is calculated as trivalent, with its 4f electrons held in the core, so their moment and levels are left out. Its PAW file is pslibrary's, regenerated with an added f projector that was set by agreement with VASP.", "The gap in r²SCAN+rVV10 is typically 20 to 30% too narrow, by our tests.", "With spin–orbit coupling a gap in r²SCAN+rVV10 is usually too narrow, so it needn't be nearer the real one than the gap without.", "The ground state's values with spin–orbit coupling are our DFT code's without it, plus the changes that VASP finds in r²SCAN, since our DFT code can't add it with our PAW files that hold 4f electrons in the core."], "caution": "Some of these results are doubtful; see the notes after them.", "structure": {"origin_choice": 2, "cell": {"a": 12.869}, "sites": [["Na", "16c", 0, 0, 0], ["Pr", "16d", 0.5, 0.5, 0.5], ["Te", "32e", 0.2516, 0.2516, 0.2516]], "relaxed_in": "r²SCAN+rVV10", "starting_structure": "a measured one from the Crystallography Open Database"}, "values": {"host_band_gap_eV": 1.62, "stable_charges": [1, 0], "transition_levels": [{"charges": "+1/0", "above_valence_band_eV": 1.6, "below_conduction_band_eV": 0.02, "kind": "shallow donor"}]}, "ground_state": {"method": "r²SCAN+rVV10", "program": "our DFT code", "energy_above_hull_meV_per_atom": 0, "magnetic_order_without_4f_moments": "none"}, "notes_on_the_results": {"notes": ["VASP then ran HSE06 on two of the defect's structures and on the perfect cell, with the atoms held. Those are the states that were stable in r²SCAN or might become so, and the hybrid hasn't tested any other charge. The valence-band top is the perfect cell's highest level, moved by r²SCAN's step from its k-point to the true top, and the gap of 1.6 eV is HSE06's by our DFT code. These values leave out spin–orbit coupling, which narrows the ground state's gap by 0.29 eV. The 4f electrons of Pr are held in the core, so any band edge, level or trapping that they would bring is left out.", "As the Fermi level rises through the gap, the defect's charge goes from +1 to 0. (+1/0) is shallow: no deeper state of its electron was found, and a hydrogen-like model with a calculated band mass of 0.42 free-electron masses binds it by roughly 0.023 eV. No negative state was found to be stable in the gap.", "Counting from the valence-band top, the study from r²SCAN+rVV10's energies, in the same gap, has (+1/0) shallow, about 0.023 eV from the conduction-band bottom by a hydrogen-like model.", "At a charge of +1, it has 3 Na at 3.31 Å and 3 Pr at 3.37 Å, where Te had 3 Pr at 3.20 Å and 3 Na at 3.24 Å.", "In HSE06 some of the charge is in a band at a charge of 0, so that state is left out.", "At a charge of −1 the extra electrons spread widely from each of the search's usual starting structures that settled in PBEsol, whose conduction band lies too low. So four distorted starting structures were relaxed again at a k-point where that band lies 0.38 eV higher. None gave a settled structure with those electrons localised in the gap. A DX centre isn't ruled out.", "These further numbers aren't settled. A state at a charge of 0 isn't counted, since some of the charge is in a band. If it is counted, then by HSE06's own states, at +1 and 0, (+1/0) lies 0.14 eV inside the conduction band. The energy of so spread an electron depends on the cell. At its one k-point, the perfect crystal's lowest empty level lies 0.31 eV above the conduction-band bottom, and the electron gains up to 0.06 eV by exchange with itself.", "The remaining notes are on the crystal's structure and ground state.", "The ground state's band edges weren't searched for again with spin–orbit coupling, so its gap with that may be too wide."], "on_the_method": {"known_error": "Twenty donors' levels were 0.13 eV from measured ones on average, but the eight deeper than 0.1 eV were 0.3 off and the worst 1.2."}}, "run_times": {"this_property": ["Our DFT code, r²SCAN single point, 2 runs (16 atoms): 5 s (16 k-points) and 10 s (4×4×4 k-mesh) on 4 vCPUs.", "Our DFT code, r²SCAN single point with band energies, 3 runs (16 atoms): from 9 s (16 k-points, bands at 2 k-points) to 35 s (16 k-points, bands at 22 k-points) on 4 vCPUs (Intel Xeon), summing to 59 s.", "Our DFT code, HSE06 single point (16 atoms, 3×3×3 k-mesh): 66 s on 16 vCPUs (Intel Xeon).", "Our DFT code, r²SCAN DFPT Γ-point phonons, permittivity and Born charges with their ground state (16 atoms, 4×4×4 k-mesh, 6×6×6 k-mesh for the field's response in a reduced basis): 2.1 min on one H100 GPU.", "pydefect, finite-size charge corrections, 10 runs: 2 s each on 4 vCPUs, summing to 20 s.", "Its runs, timed or not, include those on the perfect crystal, and the semilocal search for the defect's structures."]}}